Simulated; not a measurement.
{"formula": "Mg2Rh3Sb2", "space_group": "R3m", "property": "relaxed structure and formation energy", "method": {"name": "r²SCAN", "program": "dft", "known_error": "On compounds other than oxides and halides in our tests, it missed measured formation enthalpies by 0.06 eV per atom and volumes by 1.6% on average. Its competing phases and elements may have used one too. Put on one zero, their energies agreed within 0.13 meV per atom in nine of ten, but about one magnetic run in fifty ended in another state."}, "notes": ["A learned potential took the relaxation's first steps, and DFT finished it. No distortion of lower symmetry was looked for, except any that an order of spins or orbitals brings, so the crystal may be unstable against one.", "The values with spin–orbit coupling rest on a further run, with no atom moved. All the others leave it out.", "The hull is built from a list of measured and predicted phases of these elements, in the same method. Most of those were relaxed by a learned potential and then loosely by DFT, which in a few left the potential's cell as it was.", "In our tests the cohesive energies of 22 transition metals missed by 0.4 eV per atom on average, and a compound carries its elements' errors in proportion.", "The states at the Fermi level are averaged over about 0.1 eV.", "A label such as Mg1 counts that element's sites, in the structure's order.", "The formation energy is relative to hcp Mg, fcc Rh and rhombohedral Sb.", "Our list of phases has no other structure of this formula, so none was compared."], "structure": {"cell": {"a": 4.418, "c": 21.515}, "sites": [["Mg", "3a", 0, 0, 0], ["Mg", "3a", 0, 0, 0.4872], ["Rh", "3a", 0, 0, 0.1246], ["Rh", "3a", 0, 0, 0.6145], ["Rh", "3a", 0, 0, 0.8711], ["Sb", "3a", 0, 0, 0.2481], ["Sb", "3a", 0, 0, 0.7419]], "relaxed_in": "r²SCAN", "before_relaxation": {"source": "a guess, made by putting other elements into another crystal's structure, and relaxing or resizing it with learned potentials", "space_group": "R3m", "cell": {"a": 4.42, "c": 21.45}, "sites": [["Mg", "3a", 0, 0, 0], ["Mg", "3a", 0, 0, 0.488], ["Rh", "3a", 0, 0, 0.1242], ["Rh", "3a", 0, 0, 0.6152], ["Rh", "3a", 0, 0, 0.8709], ["Sb", "3a", 0, 0, 0.2495], ["Sb", "3a", 0, 0, 0.7422]]}}, "values": {"formation_energy_eV_per_atom": -0.64, "energy_above_hull_meV_per_atom": 0, "cohesive_energy_eV_per_atom": 4.19, "band_gap_eV": 0.0, "states_at_fermi_level_per_eV_per_atom": 0.19, "unenhanced_sommerfeld_coefficient_mJ_per_K2_per_mol_of_atoms": 0.44, "density_g_per_cm3": 8.23, "volume_Å3_per_atom": 17.32, "magnetic_order": "none", "formation_energy_with_spin_orbit_eV_per_atom": -0.634, "band_gap_with_spin_orbit_eV": 0.0, "states_at_fermi_level_with_spin_orbit_per_eV_per_atom": 0.19, "dimensions_of_bonding": 3, "is_polar": true, "nearest_neighbours_Å": {"Mg–Rh": 2.63, "Rh–Sb": 2.65}, "neighbours": {"Mg1": "5 Rh (1 at 2.68, 1 at 2.77 and 3 at 2.79 Å) and 6 Sb (3 at 3.02 and 3 at 3.14 Å)", "Mg2": "7 Rh (3 at 2.63, 1 at 2.74 and 3 at 2.77 Å) and 3 Sb at 3.06 Å [3 more Sb at 3.26 Å]", "Rh1": "4 Mg (3 at 2.63 and 1 at 2.68 Å), 4 Sb (1 at 2.66 and 3 at 2.76 Å) and 3 Rh at 3.08 Å", "Rh2": "4 Sb (3 at 2.65 and 1 at 2.74 Å), 4 Mg (1 at 2.74 and 3 at 2.79 Å) and 3 Rh at 3.04 Å", "Rh3": "4 Sb (3 at 2.72 and 1 at 2.78 Å), 4 Mg at 2.77 Å and 6 Rh (3 at 3.04 and 3 at 3.08 Å)", "Sb1": "7 Rh (3 at 2.65, 1 at 2.66 and 3 at 2.72 Å) and 3 Mg at 3.14 Å [3 more Mg at 3.26 Å]", "Sb2": "5 Rh (1 at 2.74, 3 at 2.76 and 1 at 2.78 Å) and 6 Mg (3 at 3.02 and 3 at 3.06 Å)"}, "lowest_mixture_of_other_formulas": [{"formula": "Mg3Rh4Sb", "space_group": "Im-3m", "share_of_atoms": 0.677, "formation_energy_eV_per_atom": -0.649, "structure_is_from": "our own calculations"}, {"formula": "RhSb2", "space_group": "P2_1/c", "share_of_atoms": 0.27, "formation_energy_eV_per_atom": -0.505, "structure_is_from": "the Materials Project"}, {"formula": "Mg3Sb2", "space_group": "Ia-3", "share_of_atoms": 0.053, "formation_energy_eV_per_atom": -0.517, "structure_is_from": "the Materials Project"}], "energy_above_that_mixture_meV_per_atom": -37}, "notes_on_the_results": {"notes": ["The Mg₃Sb₂ in the mixture lies 21 meV per atom below its usual form, which is in space group P-3m1 (COD 1539534).", "The relaxed crystal is itself among the listed phases, one built by analogy with a form of Mg₂Rh₃Sn₂.", "No lower state came from starting with parallel spins."]}, "run_times": {"relaxation_and_ground_state": ["The learned potential PET-MAD, first guess at the structure, which DFT may not use (7 atoms): 14 s on 4 vCPUs (AMD EPYC).", "r²SCAN single point, 5 runs (7 atoms): from 10 s (256 k-points, light settings) to 17 s (864 k-points) on 4 vCPUs (AMD EPYC), summing to 66 s.", "r²SCAN relaxation (7 atoms, 338 k-points, 5 steps): 22 s on 4 vCPUs (AMD EPYC).", "r²SCAN single point with band energies (7 atoms, 392 k-points, bands at 180 k-points): 32 s on 4 vCPUs (AMD EPYC).", "r²SCAN single point with density of states (7 atoms, 196 k-points, 1,568-point k-mesh for the density of states): 19 s on 4 vCPUs (AMD EPYC).", "r²SCAN+SOC single point with density of states (7 atoms, 196 k-points, 1,568-point k-mesh for the density of states): 23 s on 16 vCPUs (AMD EPYC).", "Together these used 16 vCPU-minutes."]}}